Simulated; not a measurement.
{"formula": "Pd12CuGa3", "space_group": "P4/mmm", "property": "Bader charges", "method": {"name": "r²SCAN, with Bader's analysis of the density", "program": "our DFT code", "known_error": "In our tests on over 100 crystals, our DFT code's and VASP's mean charges of an element differed by 0.01 e in the median, and by about 0.3 e at most, in perchlorates, where our DFT code's match a calculation with all the electrons."}, "notes": ["Sites are numbered by element in the order of the structure's list, and are given only where an element's atoms differ by 0.05 e or more.", "A Bader charge is not an oxidation state: in a salt it's usually smaller, and in an alloy it also counts how the atoms share the space.", "Our own script averages the atoms' charges, and gives any maximum of the density on a bond between two like atoms of a non-metal or metalloid to those atoms.", "Electrons between the atoms, as in an electride, count as an atom's unless the density has a maximum there."], "structure": {"cell": {"a": 3.913, "c": 15.187}, "sites": [["Pd", "1a", 0, 0, 0], ["Pd", "1b", 0, 0, 0.5], ["Pd", "2g", 0, 0, 0.2474], ["Pd", "4i", 0, 0.5, 0.1234], ["Pd", "4i", 0, 0.5, 0.3733], ["Cu", "1c", 0.5, 0.5, 0], ["Ga", "1d", 0.5, 0.5, 0.5], ["Ga", "2h", 0.5, 0.5, 0.2496]], "relaxed_in": "r²SCAN", "starting_structure": "a calculated one from the Alexandria database"}, "values": {"mean_charges_e": {"Pd": -0.2, "Cu": 0.32, "Ga": 0.7}, "charges_of_unlike_sites_e": {"Pd1": -0.13, "Pd2": -0.23, "Pd3": -0.21, "Pd4": -0.17, "Pd5": -0.24}, "mean_basin_volumes_Å3": {"Pd": 15.5, "Cu": 11.3, "Ga": 11.9}}, "ground_state": {"method": "r²SCAN", "program": "our DFT code", "energy_above_hull_meV_per_atom": 61, "magnetic_order": "none"}, "run_times": {"this_property": ["Our DFT code, r²SCAN single point with Bader charges (16 atoms, 864 k-points): 31 s on 16 vCPUs (Intel Xeon)."]}}